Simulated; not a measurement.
{"formula": "Hf3FeIr2", "space_group": "Cmmm", "property": "magnetic ground state among collinear orders", "method": {"name": "r²SCAN", "program": "dft", "known_error": "On metals of V to Ni other than oxides and halides in our tests, it told rightly whether a magnet has a net moment or is an antiferromagnet in 82 of 96, made strong magnets' net moments 14% too large on average, and gave moments to 13 of 22 that have no magnetic order. Its competing phases and elements may have used any of our builds. Put on one zero, their energies agreed within 0.13 meV per atom in nine of ten, but about one magnetic run in fifty ended in another state."}, "notes": ["The moments are spins alone, and a site's is that within a sphere whose radius is about 0.4 of its atom's shortest bond.", "A label such as Hf1 counts that element's sites, in the structure's order.", "The values with spin–orbit coupling rest on a further run, with no atom moved and the spins started along c. All the others leave it out.", "The polarisation is averaged over about 0.1 eV.", "Moments that are too large can reverse the polarisation's sign, as they do in iron.", "r²SCAN puts the magnetic metals Cr, Fe and Co too low in energy beside many of their compounds, so one that has been made can seem unstable, most of all where that element is among its competing phases.", "In our tests r²SCAN made most magnetic metals' net moments too large, a few by over half. A weak moment can be several times too large, and even a large one may not be real."], "caution": "Some of these results are doubtful; see the notes after them.", "structure": {"cell": {"a": 4.563, "b": 13.696, "c": 6.5}, "sites": [["Hf", "4k", 0, 0, 0.2459], ["Hf", "8n", 0, 0.3308, 0.2425], ["Fe", "4i", 0, 0.1648, 0], ["Ir", "2b", 0.5, 0, 0], ["Ir", "2c", 0.5, 0, 0.5], ["Ir", "4j", 0, 0.1653, 0.5]], "relaxed_in": "r²SCAN", "starting_structure": "a calculated one from the Alexandria database"}, "values": {"magnetic_order": "ferromagnetic", "kind_of_order_is_decided_in_this_method": true, "net_moment_μB_per_formula_unit": 1.52, "magnetisation_T": 0.17, "site_moments_μB": {"Hf1": -0.1, "Hf2": -0.14, "Fe": 1.83, "Ir1": 0.22, "Ir2": 0.22, "Ir3": 0.26}, "spin_polarisation_at_fermi_level_percent": 22, "with_spin_orbit": {"sizes_of_spin_moments_μB": {"Fe": 1.83, "Ir": {"from": 0.15, "to": 0.35}}, "net_spin_moment_μB_per_formula_unit": 1.6}, "without_it_on_the_same_k_points": {"sizes_of_spin_moments_μB": {"Fe": 1.81, "Ir": {"from": 0.15, "to": 0.36}}, "net_spin_moment_μB_per_formula_unit": 1.59}, "list_of_orders": [{"order": "parallel spins", "energy_meV_per_magnetic_atom": 0}, {"order": "spins opposed in none of the Fe–Fe pairs at 3.27 Å, all at 4.53 Å and none at 6.46 Å", "energy_meV_per_magnetic_atom": 16.2}, {"order": "spins opposed in none of the Fe–Fe pairs at 3.27 Å, none at 4.53 Å and half at 6.46 Å", "energy_meV_per_magnetic_atom": 22}, {"order": "spins opposed in half of the Fe–Fe pairs at 3.27 Å, all at 4.53 Å and none at 6.46 Å", "energy_meV_per_magnetic_atom": 65}, {"order": "spins opposed in all of the Fe–Fe pairs at 3.27 Å, none at 4.53 Å and none at 6.46 Å", "energy_meV_per_magnetic_atom": 103}]}, "ground_state": {"method": "r²SCAN", "program": "dft", "energy_above_hull_meV_per_atom": 49}, "notes_on_the_results": {"notes": ["By their coarse meshes of k-points, the list's energies can be several meV off.", "This is the lowest state found from 19 collinear starts. The list's distances and energies, per Fe, are from rougher runs with fewer k-points, on the structure relaxed from parallel spins. With the two compared states relaxed and with the full k-points, the best other state lies 12.8 meV per Fe higher. The list leaves out further states, from +77 up."]}}